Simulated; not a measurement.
{"material": "amorphous SiO₂/largely crystalline HfO₂ with an oxide layer of 75% Sn and 25% Tc", "family": "dipole layers between amorphous silica and largely crystalline hafnia", "design": {"dopant": "Tc", "codopant": "Sn", "share": 75}, "added_cations_1e14_per_cm2": {"Sn": 5.44, "Tc": 1.81}, "method": "Learned potentials made this structure. NEP89 quenched the two films, and PET-MAD relaxed them, and then, with every mass set to 25 u, melted the middle of the stack at 5000 K, held it at 3200 K for 4.5 ps, cooled it to 1400 K in 9 ps and then to 100 K, and relaxed it. r²SCAN at 500 eV (PAW, Γ point, dipole correction) then relaxed it for up to 12 steps, towards 0.12 eV/Å. Atoms tagged 0 stayed where the potentials put them, and those tagged 2 moved as one body. The undoped stacks' and crystalline oxides' values were calculated beforehand in the DFT code, with the same PAW files. A threshold shift is the vacuum step of a blank, which is the same stack with a layer of HfO₂, less this stack's. In trials with Tc alone, no chain of bonds joined the silica to the hafnia in 8 of 11 cells. The shift of such a cell is that of two separate faces with the oxide between them, and not of a bonded gate stack.", "check_against_measurements": "This method missed its check: for six elements, differences between mean shifts were 0.32 V off, where 0.25 was allowed and predicting no change gives 0.44. That supports a large change's direction, and not its size. The other quantities are unchecked. No measured shift was compared for Sn. No measured shift was compared for Tc.", "limits": "There is no silicon channel, gate metal or fixed charge, and the layer was put at the interface by hand. The potentials have no explicit long-range electrostatics. PET-MAD's energies favour large dipoles more than r²SCAN's do, so it probably exaggerates differences between layers. The slab's free faces can set its gap. The melt's height is fixed by an assumed volume for each oxide, which the added thickness mostly repeats.", "note": "This is one small glass. Its step scatters from glass to glass by 0.6 to 1.2 V, depending on the layer, so only the mean of many is a prediction. A state's shares are as the DFT code divides it among the atoms, and another division would give other shares.", "zero_of_the_shifts": "The blank only adds HfO₂ to HfO₂, which should shift nothing, yet its vacuum step lies 0.26 ± 0.05 V from that of the stack with no layer, for an unknown cause. So the zero of these shifts is unsure by about that much, and those from the blank were mostly more negative than the measured ones.", "threshold_shift_of_all_cells_V": {"mean": 0.016, "standard_error": 0.079, "cells": 110, "mean_from_the_stack_with_no_layer": 0.303}, "r2SCAN": {"vacuum_step_hafnia_less_silica_eV": -1.496, "slab_gap_eV": 0.754, "highest_filled_state_shares": {"Si": 0.0, "O": 0.95, "Hf": 0.05, "Tc": 0.0, "Sn": 0.0}, "lowest_empty_state_shares": {"Si": 0.0, "O": 0.49, "Hf": 0.01, "Tc": 0.5, "Sn": 0.01}, "threshold_shift_V": -0.526, "largest_force_left_eV_per_angstrom": 0.113, "dopants": {"Sn": {"effective_coordination_number": 4.49, "oxygen_bond_angstrom": 2.008, "share_of_its_oxygens_on_Si": 0.45, "share_of_its_oxygens_on_Hf": 0.36}, "Tc": {"effective_coordination_number": 3.97, "oxygen_bond_angstrom": 1.725, "share_of_its_oxygens_on_Si": 0.12, "share_of_its_oxygens_on_Hf": 0.5}}, "Si_O_Si_bridges": 42, "oxygens_on_one_Si": 12, "O_O_bonds": 0}, "structure_from_the_learned_potentials": {"cell_angstrom": [10.5, 10.5, 30.0], "elements": "Si O Si O Si O Si Si O O O Si O Si O O O Si O O O O Si O Si O O O O Si O O O O O O Si Si Si Si Si O O O O O Si O O O O O O O O O Si O O O Si Si O O O Si O Si O O Si Si O O Hf Hf O O Hf O Hf O O O O Hf Hf O Hf O Hf O O Hf O O O O O Hf O Hf O O O O Hf O O O O Hf O O Hf O O Hf Hf O O Hf O Hf Hf O Hf O O O Hf O O O Hf O O O O O O Hf Hf O Tc O O Sn O Sn O Tc O O O O O Sn O O O O Sn O O O O Sn Sn O O", "tags": "010100001111110111111101100110010010111010000111100000100001010011010010121221122121122112221112211121211111221211112211122212121221221222121222111111111111111111111111111", "positions_angstrom": [[3.743, 9.258, 7.185], [6.676, 2.701, 10.403], [0.996, 9.025, 6.343], [6.48, 0.22, 10.828], [5.669, 6.847, 7.351], [3.729, 0.395, 7.398], [1.188, 6.043, 6.024], [9.689, 3.949, 5.792], [4.94, 9.425, 12.48], [3.925, 4.509, 17.023], [4.618, 3.764, 12.939], [7.424, 1.273, 10.049], [0.623, 6.319, 12.448], [3.376, 2.908, 12.174], [6.398, 7.084, 8.776], [2.348, 10.499, 15.059], [8.982, 0.961, 10.418], [3.975, 8.175, 12.898], [7.417, 5.669, 10.792], [7.662, 9.457, 12.72], [4.685, 6.811, 12.423], [1.278, 7.745, 10.22], [3.985, 4.706, 6.145], [9.959, 3.73, 12.101], [10.421, 1.014, 9.593], [5.349, 4.508, 5.219], [6.988, 3.467, 7.053], [6.262, 1.04, 13.444], [0.685, 2.296, 10.186], [10.188, 5.199, 8.458], [9.614, 4.097, 7.42], [10.235, 8.754, 12.137], [8.946, 6.193, 8.743], [3.477, 3.138, 6.384], [4.104, 2.158, 10.941], [4.702, 2.614, 8.465], [1.99, 1.469, 14.515], [6.31, 10.282, 12.379], [5.107, 3.013, 9.967], [4.295, 1.884, 7.081], [0.658, 3.681, 11.006], [2.595, 9.152, 6.036], [4.532, 5.652, 7.396], [8.241, 4.316, 5.087], [0.747, 9.041, 7.954], [1.083, 10.372, 9.885], [1.019, 7.756, 11.84], [8.24, 8.09, 10.5], [0.334, 4.77, 9.856], [8.18, 1.117, 6.049], [0.695, 7.567, 5.677], [9.844, 1.242, 8.058], [0.072, 10.287, 5.855], [0.232, 5.026, 5.206], [3.757, 8.228, 14.501], [2.716, 5.594, 5.62], [6.854, 4.629, 5.902], [5.634, 1.477, 6.268], [7.288, 1.22, 8.46], [0.434, 1.861, 14.38], [9.772, 1.103, 6.407], [8.65, 8.349, 12.079], [5.046, 8.304, 6.848], [3.22, 8.6, 8.578], [4.866, 4.574, 10.283], [7.743, 6.774, 9.666], [6.85, 6.189, 6.411], [1.679, 8.952, 9.239], [0.929, 5.877, 7.635], [10.278, 2.436, 5.608], [3.494, 9.419, 15.571], [7.044, 1.832, 6.964], [6.558, 10.058, 20.442], [3.107, 2.954, 22.9], [0.327, 4.584, 19.177], [1.858, 6.446, 24.487], [5.961, 4.7, 24.91], [1.817, 4.376, 20.397], [5.741, 8.468, 19.517], [0.712, 4.696, 24.913], [1.859, 2.948, 24.486], [9.681, 4.798, 21.138], [8.356, 2.947, 22.901], [4.315, 9.897, 19.117], [6.834, 0.881, 17.913], [9.77, 8.196, 23.382], [7.108, 2.948, 24.487], [9.381, 6.059, 18.784], [8.532, 9.898, 20.691], [0.714, 8.196, 24.907], [4.521, 8.2, 23.382], [5.636, 9.95, 23.097], [4.243, 1.186, 21.206], [9.006, 9.52, 17.387], [9.879, 10.219, 19.161], [0.714, 1.198, 24.909], [8.355, 6.451, 22.9], [1.294, 5.988, 17.834], [1.95, 1.186, 20.151], [8.442, 2.971, 20.849], [3.155, 4.701, 24.859], [8.45, 6.388, 20.591], [0.384, 6.444, 23.097], [7.888, 9.912, 15.849], [4.471, 8.453, 21.228], [10.23, 8.098, 16.794], [3.102, 9.854, 20.76], [4.424, 4.555, 21.312], [0.386, 2.948, 23.096], [3.105, 9.947, 22.899], [8.374, 7.033, 13.006], [9.771, 4.696, 23.383], [6.495, 6.832, 20.394], [4.093, 1.414, 17.618], [2.532, 7.492, 18.353], [5.509, 6.065, 15.166], [8.406, 1.202, 24.858], [1.857, 9.946, 24.484], [9.977, 6.127, 16.724], [9.394, 1.146, 21.315], [4.249, 6.711, 19.019], [9.771, 1.199, 23.383], [5.963, 1.198, 24.912], [7.107, 6.449, 24.485], [3.124, 2.989, 20.797], [3.156, 8.198, 24.857], [5.414, 5.114, 19.734], [3.155, 1.2, 24.852], [9.329, 8.141, 21.235], [8.402, 4.699, 24.855], [4.521, 4.699, 23.383], [8.04, 6.704, 16.125], [8.406, 8.199, 24.859], [8.355, 9.95, 22.901], [5.52, 1.16, 19.366], [5.635, 2.949, 23.098], [3.106, 6.449, 22.9], [5.964, 8.201, 24.909], [7.874, 8.64, 18.856], [0.382, 9.947, 23.097], [1.884, 8.606, 19.794], [4.523, 1.198, 23.381], [7.109, 9.948, 24.488], [5.634, 6.45, 23.095], [3.39, 2.918, 17.148], [5.762, 7.909, 17.283], [9.872, 2.819, 19.4], [6.483, 0.778, 15.966], [7.308, 4.587, 20.224], [9.79, 2.756, 15.731], [6.335, 5.191, 17.695], [6.366, 6.477, 16.543], [5.353, 2.488, 15.67], [7.911, 2.37, 15.212], [2.834, 1.76, 13.175], [1.857, 2.944, 18.144], [2.453, 8.348, 12.346], [5.79, 5.324, 11.862], [9.821, 4.909, 14.921], [4.502, 3.186, 19.221], [2.865, 8.67, 16.863], [2.138, 3.84, 11.701], [6.28, 2.984, 14.001], [4.887, 10.142, 15.813], [6.841, 2.062, 20.453], [2.517, 2.62, 15.594], [7.182, 4.532, 13.18], [9.403, 5.372, 13.01], [0.506, 1.307, 18.805], [10.141, 1.082, 16.994], [10.114, 4.074, 17.197]]}, "structure_after_r2SCAN": {"cell_angstrom": [10.5, 10.5, 30.0], "elements": "Si O Si O Si O Si Si O O O Si O Si O O O Si O O O O Si O Si O O O O Si O O O O O O Si Si Si Si Si O O O O O Si O O O O O O O O O Si O O O Si Si O O O Si O Si O O Si Si O O Hf Hf O O Hf O Hf O O O O Hf Hf O Hf O Hf O O Hf O O O O O Hf O Hf O O O O Hf O O O O Hf O O Hf O O Hf Hf O O Hf O Hf Hf O Hf O O O Hf O O O Hf O O O O O O Hf Hf O Tc O O Sn O Sn O Tc O O O O O Sn O O O O Sn O O O O Sn Sn O O", "tags": "010100001111110111111101100110010010111010000111100000100001010011010010121221122121122112221112211121211111221211112211122212121221221222121222111111111111111111111111111", "positions_angstrom": [[3.743, 9.258, 7.185], [6.647, 2.638, 10.44], [0.996, 9.025, 6.343], [6.475, 0.156, 10.828], [5.669, 6.847, 7.351], [3.729, 0.395, 7.398], [1.188, 6.043, 6.024], [9.689, 3.949, 5.792], [4.931, 9.335, 12.485], [3.842, 4.301, 17.078], [4.572, 3.639, 12.943], [7.41, 1.225, 10.051], [0.614, 6.244, 12.407], [3.337, 2.808, 12.156], [6.398, 7.084, 8.776], [2.343, 10.345, 15.016], [8.97, 0.914, 10.416], [3.979, 8.071, 12.889], [7.403, 5.612, 10.768], [7.652, 9.382, 12.726], [4.706, 6.727, 12.394], [1.268, 7.724, 10.21], [3.985, 4.706, 6.145], [9.936, 3.672, 12.076], [10.407, 0.982, 9.59], [5.349, 4.508, 5.219], [6.988, 3.467, 7.053], [6.219, 0.941, 13.46], [0.673, 2.262, 10.176], [10.188, 5.199, 8.458], [9.614, 4.097, 7.42], [10.23, 8.674, 12.165], [8.946, 6.193, 8.743], [3.477, 3.138, 6.384], [4.067, 2.083, 10.912], [4.702, 2.614, 8.465], [1.969, 1.302, 14.457], [6.297, 10.194, 12.372], [5.087, 2.957, 9.977], [4.295, 1.884, 7.081], [0.646, 3.644, 10.989], [2.595, 9.152, 6.036], [4.532, 5.652, 7.396], [8.241, 4.316, 5.087], [0.747, 9.041, 7.954], [1.071, 10.344, 9.897], [1.015, 7.694, 11.827], [8.234, 8.035, 10.525], [0.329, 4.747, 9.853], [8.18, 1.117, 6.049], [0.695, 7.567, 5.677], [9.844, 1.242, 8.058], [0.072, 10.287, 5.855], [0.232, 5.026, 5.206], [3.769, 8.063, 14.493], [2.716, 5.594, 5.62], [6.854, 4.629, 5.902], [5.634, 1.477, 6.268], [7.288, 1.22, 8.46], [0.416, 1.714, 14.392], [9.772, 1.103, 6.407], [8.644, 8.275, 12.097], [5.046, 8.304, 6.848], [3.22, 8.6, 8.578], [4.841, 4.512, 10.305], [7.732, 6.741, 9.663], [6.85, 6.189, 6.411], [1.678, 8.937, 9.237], [0.929, 5.877, 7.635], [10.278, 2.436, 5.608], [3.449, 9.236, 15.566], [7.044, 1.832, 6.964], [6.464, 9.796, 20.401], [3.041, 2.684, 22.877], [0.209, 4.366, 19.166], [1.792, 6.176, 24.464], [5.895, 4.43, 24.887], [1.749, 4.046, 20.293], [5.664, 8.203, 19.436], [0.645, 4.427, 24.89], [1.792, 2.678, 24.463], [9.627, 4.535, 21.104], [8.29, 2.677, 22.878], [4.247, 9.644, 19.061], [6.777, 0.678, 17.843], [9.704, 7.926, 23.359], [7.042, 2.678, 24.464], [9.258, 5.836, 18.777], [8.431, 9.652, 20.672], [0.648, 7.927, 24.884], [4.454, 7.93, 23.359], [5.569, 9.68, 23.074], [4.177, 0.917, 21.162], [8.85, 9.356, 17.314], [9.751, 9.963, 19.114], [0.647, 0.928, 24.886], [8.289, 6.181, 22.877], [1.191, 5.809, 17.844], [1.891, 0.945, 20.075], [8.365, 2.706, 20.837], [3.088, 4.432, 24.836], [8.36, 6.119, 20.612], [0.318, 6.175, 23.074], [7.806, 9.771, 15.733], [4.404, 8.196, 21.182], [10.043, 7.911, 16.729], [3.053, 9.593, 20.741], [4.336, 4.298, 21.284], [0.32, 2.678, 23.073], [3.038, 9.678, 22.876], [8.367, 6.947, 13.013], [9.705, 4.426, 23.36], [6.431, 6.589, 20.324], [4.01, 1.186, 17.554], [2.476, 7.282, 18.321], [5.42, 5.559, 15.148], [8.339, 0.932, 24.835], [1.791, 9.677, 24.461], [9.909, 5.952, 16.718], [9.341, 0.879, 21.279], [4.18, 6.472, 18.986], [9.705, 0.929, 23.36], [5.896, 0.928, 24.889], [7.04, 6.179, 24.462], [3.077, 2.72, 20.787], [3.089, 7.928, 24.834], [5.341, 4.865, 19.73], [3.089, 0.93, 24.829], [9.221, 7.89, 21.188], [8.336, 4.43, 24.832], [4.454, 4.43, 23.36], [7.921, 6.351, 16.05], [8.34, 7.929, 24.836], [8.289, 9.68, 22.878], [5.466, 0.897, 19.311], [5.568, 2.679, 23.075], [3.039, 6.179, 22.877], [5.897, 7.931, 24.886], [7.702, 8.444, 18.721], [0.316, 9.677, 23.074], [1.814, 8.377, 19.758], [4.457, 0.928, 23.358], [7.043, 9.679, 24.465], [5.568, 6.18, 23.072], [3.311, 2.698, 17.112], [5.637, 7.543, 17.142], [9.781, 2.58, 19.363], [6.406, 0.626, 15.884], [7.2, 4.329, 20.322], [9.732, 2.568, 15.726], [6.3, 4.877, 17.724], [6.271, 6.089, 16.496], [5.292, 2.354, 15.664], [7.853, 2.273, 15.205], [2.778, 1.622, 13.11], [1.787, 2.703, 18.016], [2.456, 8.252, 12.349], [5.803, 5.235, 11.849], [9.835, 4.782, 14.904], [4.411, 2.922, 19.178], [2.76, 8.467, 16.816], [2.116, 3.771, 11.709], [6.215, 2.9, 14.006], [4.834, 9.949, 15.878], [6.787, 1.78, 20.412], [2.546, 2.484, 15.506], [7.154, 4.416, 13.163], [9.42, 5.302, 13.012], [0.382, 1.039, 18.82], [10.054, 0.892, 16.981], [10.026, 3.879, 17.187]]}, "run_times": ["melt and quench of 2 cells with the learned potential PET-MAD, 64 runs (171 atoms): 4,347 to 7,940 s each on 4 vCPUs (AMD EPYC).", "r²SCAN relaxation, 126 runs (171 atoms): 133 to 1,594 s each on 16 vCPUs (AMD EPYC, Intel Xeon).", "HSE06 single point, 4 runs (171 atoms): 742 to 1,314 s each on 16 vCPUs (AMD EPYC)."]}